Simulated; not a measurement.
{"molecule": "W(CO)4(N2)", "what": "How tetracarbonyl(dinitrogen)tungsten ionises, takes up an electron and breaks into ions, in the gas", "formula": "C4N2O4W", "ligands": {"CO": "carbonyl", "N2": "dinitrogen"}, "about": "Each species is calculated as one molecule in vacuum, in its lowest form found. Molecules are chosen to fill series, and some have never been made.", "series": ["The ions of M(CO)4(N2), in the gas", "The ions of W(CO)4L (L neutral), in the gas", "The ions of W(CO)ₙ(N2), in the gas", "Ions by the loss of CO from M(CO)4(N2), in the gas", "Ions by the loss of CO from W(CO)4L (L neutral), in the gas", "Ions by the loss of CO from W(CO)ₙ(N2), in the gas", "Ions by the loss of N2 from M(CO)4(N2), in the gas", "Ions by the loss of L from W(CO)4L (L neutral), in the gas", "Ions by the loss of N2 from W(CO)ₙ(N2), in the gas"], "method": {"program": "PySCF 2.15.1, with density fitting. Our own code converges most of its orbitals, by direct minimisation, moves the atoms, and does some of its sums in a faster order.", "structures": "Relaxed in ωB97X-D3(BJ) and def2-TZVP (def2-SVP on C and H past 12 atoms), with core potentials beyond Kr, and with diffuse s and p functions for an anion. Differences of its forces gave the harmonic vibrations. Hirshfeld's charges and spins rest on spherical, spin-restricted Hartree–Fock atoms in their ground configurations, with fractional fillings.", "search": "A neutral's shapes, conformers and spins were searched with the learned potential OrbMol-v2, and then with DFT. Each ion was relaxed in its likely spins, first in def2-SVP, from the neutral's structure, from forms that the potential proposed and, with up to 8 atoms, from stretched and bent ones. It's the lowest form that any start reached, even if its bonds changed. Other isomers weren't searched for, and may lie lower.", "energies": "Differences of single points on those structures, with all electrons and scalar relativity (X2C), in x2c-TZVPPall with diffuse s, p and d functions (on H, x2c-TZVPall with a diffuse s). Each electronic state is the lowest found in ωB97X-D3(BJ), and the other methods start from it. Open shells are unrestricted, and so is a singlet where that was found to lower it. The main method is ωB97M-V, whose VV10 term is added after convergence, and B2GP-PLYP is a double hybrid. Each species has the spin that is lowest in ωB97M-V, unless all three other functionals put another lower. PBE0, and r²SCAN more so, tend to spread a hole or an extra electron too widely, which makes such ions too stable. An anion counts only if it holds its electron, in ωB97M-V and at its own structure, since the energy of one that doesn't depends on the basis.", "shared_terms": "Every method's value includes the same spin–orbit shift, from two-component X2C with Boettger's screening, in a split-valence basis, with 30% exact and 70% non-collinear Slater exchange, whose spin part is scaled where a transition metal's spin would otherwise change. In tests that scaling itself lowered a state by up to 0.14 eV (2% of an ionisation energy), and which states had it isn't recorded. The shift can also miss much of a degenerate level's lowering, which matters most in small radicals of heavy metals. Adiabatic values and thresholds are for 0 K, with the same unscaled zero-point energies. Vertical ones have none. An affinity is positive where the anion lies below the neutral.", "neutrals_whose_search_was_refined_in_PBE0-D3(BJ)_in_dft": ["W(CO)4(N2)", "CO", "W(CO)4", "N2"]}, "checks_against_measurements": ["On 24 measured vertical ionisation energies of transition metals' compounds (d⁰ and d¹⁰ halides and oxides, metallocenes and two carbonyls), ωB97M-V is off by a mean of 0.22 eV (2.3%), which passes the limit of 5% that was set beforehand, as do its trends. It had no case like this one, so this counts as unchecked.", "On 23 measured adiabatic ionisation energies of transition metals' compounds (small oxides, carbonyls, Cp compounds and three monofluorides), ωB97M-V is off by a mean of 0.22 eV (2.9%), which passes the limit of 5% that was set beforehand, as do its trends. It had no case like this one, so this counts as unchecked.", "On 36 measured adiabatic electron affinities of transition metals' compounds (mostly oxides and carbonyls, with only two halides), ωB97M-V is off by a mean of 0.20 eV (9.8%), which passes the limit of 12% that was set beforehand, as do its trends. It had no case like this one, so this counts as unchecked.", "On 14 measured vertical detachment energies (two thirds of them of metal halides' closed-shell anions), ωB97M-V is off by a mean of 0.13 eV (2.7%), but that is too few to judge. It gave no value for 1 more. Its mean signed error is -2.0%, and its largest is 0.22 eV. Its differences between related molecules are 17% off, and 5 of the 5 that are clearly not zero have the right sign. The other methods' mean errors are PBE0-D3(BJ) 11.1% on 14, r²SCAN-D4 15.0% on 14, B2GP-PLYP-D3(BJ) 5.4% on 14, CCSD(T) 1.2% on 14.", "On 16 measured thresholds of dissociative ionisation (of halomethanes, three hydrides and three carbonyls), ωB97M-V is off by a mean of 0.25 eV (2.1%), which passes the limit of 3% that was set beforehand, as do its trends. It had no case like this one, so this counts as unchecked.", "Vertical affinities and the other thresholds have no check of their own."], "check_of_the_search": "120 of these molecules, of up to 25 atoms, were drawn at random and calculated again from other starts, with twice the search. Of 63 main-group ones, 59 kept their ionisation energies and adiabatic affinity within 0.05 eV (about 0.5% of an ionisation energy), and in 1 a value changed by over 0.2 eV or only one search found the ion. Of 57 with a transition metal, 54 kept their ionisation energies and adiabatic affinity within 0.05 eV (about 0.5% of an ionisation energy), and in none a value changed by over 0.2 eV or only one search found the ion.", "check_in_a_second_code": "Psi4 1.11 repeated ωB97M-V's single points for 56 small molecules drawn at random, from its own first guess and with no search for the electronic state. Of 99 adiabatic ionisation energies and affinities, 88 agree within 0.02 eV (about 0.2% of an ionisation energy, or 1% of an affinity), and 9 differ by over 0.1 eV. In 8 of those Psi4's total energies are the higher, as they would be if it stopped in a higher state. The median difference is 0.3 meV. ", "doubts": ["Some of these results are doubtful; see the notes after them."], "ionisation": {"vertical_ionisation_energy": {"eV": {"ωB97M-V": 7.86, "PBE0-D3(BJ)": 8.23, "r²SCAN-D4": 8.37, "B2GP-PLYP-D3(BJ)": 8.27}, "agreement": "They agree on its sign, and span 0.51 eV (6% of ωB97M-V's).", "of_which_eV": {"spin–orbit": -0.08}}, "adiabatic_ionisation_energy": {"eV": {"ωB97M-V": 7.7, "PBE0-D3(BJ)": 8.16, "r²SCAN-D4": 8.35, "B2GP-PLYP-D3(BJ)": 8.21}, "agreement": "They agree on its sign, and span 0.65 eV (8% of ωB97M-V's).", "of_which_eV": {"zero-point": -0.03, "spin–orbit": -0.03}}, "the_ion's_relaxation_from_the_neutral's_structure_in_ωB97M-V_eV": -0.18, "the_orbital_that_is_emptied_in_ωB97M-V": {"percent_on": {"W 5d": 65, "O 2p": 18, "C 2p": 10, "N 2p": 5}, "rms_radius_Å": 1.9, "without_that_electron_it_is_a": "doublet"}}, "attachment": {"vertical_electron_affinity": {"eV": {"ωB97M-V": 1.68, "PBE0-D3(BJ)": 1.87, "r²SCAN-D4": 1.96, "B2GP-PLYP-D3(BJ)": 1.75}, "agreement": "They agree on its sign, and span 0.28 eV (17% of ωB97M-V's).", "of_which_eV": {"spin–orbit": -0.01}}, "adiabatic_electron_affinity": {"eV": {"ωB97M-V": 1.87, "PBE0-D3(BJ)": 2.11, "r²SCAN-D4": 2.27, "B2GP-PLYP-D3(BJ)": 2.0}, "agreement": "They agree on its sign, and span 0.40 eV (21% of ωB97M-V's).", "of_which_eV": {"zero-point": 0.03, "spin–orbit": -0.01}}, "anion's_vertical_detachment_energy": {"eV": {"ωB97M-V": 2.04, "PBE0-D3(BJ)": 2.22, "r²SCAN-D4": 2.28, "B2GP-PLYP-D3(BJ)": 2.07}, "agreement": "They agree on its sign, and span 0.24 eV (12% of ωB97M-V's).", "of_which_eV": {"spin–orbit": -0.01}}, "the_ion's_relaxation_from_the_neutral's_structure_in_ωB97M-V_eV": -0.16, "the_extra_electron's_orbital_in_the_relaxed_anion_in_ωB97M-V": {"percent_on": {"C 2p": 34, "W 5d": 21, "O 2p": 13, "N 2p": 13, "W 6s": 5, "beyond the free atoms' filled and partly filled shells": 9}, "rms_radius_Å": 2.2, "without_that_electron_it_is_a": "singlet"}}, "breaking": {"a_threshold_is": "The least energy that an electron has to bring, for two parts at rest in their lowest forms. An ion can appear later than that, since no barrier or rate of breaking is calculated, and attachment happens only at the molecule's resonances, which aren't calculated either. A negative threshold means that the step gives out energy. To break a bond into neutrals or an ion pair, an electron usually has to excite the molecule first, which can take several eV more than the energy given. Only the breaks that are listed were calculated, and another, such as one within a ligand or the loss of H2 or HX, may need less.", "breaks": [{"parts": [{"species": "W(CO)3(N2)", "name": "tricarbonyl(dinitrogen)tungsten", "spins": {"W(CO)3(N2)": "singlet", "W(CO)3(N2)⁺": "doublet", "W(CO)3(N2)⁻": "doublet"}, "in_ωB97M-V_eV": {"adiabatic ionisation energy": 7.61, "adiabatic electron affinity": 1.7}}, {"species": "CO", "name": "carbon monoxide", "spins": {"CO": "singlet", "CO⁺": "doublet"}, "in_ωB97M-V_eV": {"adiabatic ionisation energy": 14.21}, "notes": ["No form of CO⁻ was found that holds its electron and lies less than 1 eV above CO, in ωB97X-D3(BJ) and without zero-point energy."]}], "thresholds": [{"bond dissociation energy at 0 K": "W(CO)4(N2) → W(CO)3(N2) + CO", "eV": {"ωB97M-V": 1.81, "PBE0-D3(BJ)": 2.0, "r²SCAN-D4": 2.05, "B2GP-PLYP-D3(BJ)": 1.97}, "agreement": "They agree on its sign, and span 0.24 eV (13% of ωB97M-V's).", "of_which_eV": {"zero-point": -0.08, "spin–orbit": -0.01}}, {"dissociative ionisation": "e⁻ + W(CO)4(N2) → W(CO)3(N2)⁺ + CO + 2 e⁻", "eV": {"ωB97M-V": 9.41, "PBE0-D3(BJ)": 10.04, "r²SCAN-D4": 10.26, "B2GP-PLYP-D3(BJ)": 10.08}, "agreement": "They agree on its sign, and span 0.85 eV (9% of ωB97M-V's).", "of_which_eV": {"zero-point": -0.1, "spin–orbit": -0.04}, "dissociation_energy_of_W(CO)4(N2)⁺_into_these_in_ωB97M-V_eV": 1.71}, {"dissociative ionisation": "e⁻ + W(CO)4(N2) → W(CO)3(N2) + CO⁺ + 2 e⁻", "eV": {"ωB97M-V": 16.02, "PBE0-D3(BJ)": 15.98, "r²SCAN-D4": 15.88, "B2GP-PLYP-D3(BJ)": 15.99}, "agreement": "They agree on its sign, and span 0.14 eV (1% of ωB97M-V's).", "of_which_eV": {"zero-point": -0.08, "spin–orbit": -0.01}, "dissociation_energy_of_W(CO)4(N2)⁺_into_these_in_ωB97M-V_eV": 8.32}, {"dissociative attachment": "e⁻ + W(CO)4(N2) → W(CO)3(N2)⁻ + CO", "eV": {"ωB97M-V": 0.1, "PBE0-D3(BJ)": 0.12, "r²SCAN-D4": 0.05, "B2GP-PLYP-D3(BJ)": 0.26}, "agreement": "They leave its sign open, as one is within 0.05 eV of zero, and span 0.21 eV (210% of ωB97M-V's).", "of_which_eV": {"zero-point": -0.15, "spin–orbit": -0.04}, "dissociation_energy_of_W(CO)4(N2)⁻_into_these_in_ωB97M-V_eV": 1.97}, {"ion pair": "e⁻ + W(CO)4(N2) → W(CO)3(N2)⁻ + CO⁺ + e⁻", "eV": {"ωB97M-V": 14.32, "PBE0-D3(BJ)": 14.1, "r²SCAN-D4": 13.89, "B2GP-PLYP-D3(BJ)": 14.29}, "agreement": "They agree on its sign, and span 0.43 eV (3% of ωB97M-V's).", "of_which_eV": {"zero-point": -0.14, "spin–orbit": -0.04}}]}, {"parts": [{"species": "W(CO)4", "name": "tetracarbonyltungsten", "spins": {"W(CO)4": "singlet", "W(CO)4⁺": "doublet", "W(CO)4⁻": "doublet"}, "in_ωB97M-V_eV": {"adiabatic ionisation energy": 7.83, "adiabatic electron affinity": 1.85}}, {"species": "N2", "name": "nitrogen", "spins": {"N2": "singlet", "N2⁺": "doublet"}, "in_ωB97M-V_eV": {"adiabatic ionisation energy": 15.95}, "notes": ["No form of N2⁻ was found that holds its electron and lies less than 1 eV above N2, in ωB97X-D3(BJ) and without zero-point energy."]}], "thresholds": [{"bond dissociation energy at 0 K": "W(CO)4(N2) → W(CO)4 + N2", "eV": {"ωB97M-V": 0.95, "PBE0-D3(BJ)": 1.1, "r²SCAN-D4": 1.18, "B2GP-PLYP-D3(BJ)": 1.11}, "agreement": "They agree on its sign, and span 0.23 eV (24% of ωB97M-V's).", "of_which_eV": {"zero-point": -0.07, "spin–orbit": -0.01}}, {"dissociative ionisation": "e⁻ + W(CO)4(N2) → W(CO)4⁺ + N2 + 2 e⁻", "eV": {"ωB97M-V": 8.79, "PBE0-D3(BJ)": 9.33, "r²SCAN-D4": 9.54, "B2GP-PLYP-D3(BJ)": 9.41}, "agreement": "They agree on its sign, and span 0.75 eV (9% of ωB97M-V's).", "of_which_eV": {"zero-point": -0.09, "spin–orbit": -0.03}, "dissociation_energy_of_W(CO)4(N2)⁺_into_these_in_ωB97M-V_eV": 1.09}, {"dissociative ionisation": "e⁻ + W(CO)4(N2) → W(CO)4 + N2⁺ + 2 e⁻", "eV": {"ωB97M-V": 16.91, "PBE0-D3(BJ)": 16.83, "r²SCAN-D4": 16.74, "B2GP-PLYP-D3(BJ)": 16.67}, "agreement": "They agree on its sign, and span 0.24 eV (1% of ωB97M-V's).", "of_which_eV": {"zero-point": -0.08, "spin–orbit": -0.01}, "dissociation_energy_of_W(CO)4(N2)⁺_into_these_in_ωB97M-V_eV": 9.21}, {"dissociative attachment": "e⁻ + W(CO)4(N2) → W(CO)4⁻ + N2", "eV": {"ωB97M-V": -0.9, "PBE0-D3(BJ)": -0.93, "r²SCAN-D4": -0.98, "B2GP-PLYP-D3(BJ)": -0.88}, "agreement": "They agree on its sign, and span 0.10 eV (11% of ωB97M-V's).", "of_which_eV": {"zero-point": -0.1, "spin–orbit": -0.03}, "dissociation_energy_of_W(CO)4(N2)⁻_into_these_in_ωB97M-V_eV": 0.97}, {"ion pair": "e⁻ + W(CO)4(N2) → W(CO)4⁻ + N2⁺ + e⁻", "eV": {"ωB97M-V": 15.05, "PBE0-D3(BJ)": 14.8, "r²SCAN-D4": 14.58, "B2GP-PLYP-D3(BJ)": 14.69}, "agreement": "They agree on its sign, and span 0.47 eV (3% of ωB97M-V's).", "of_which_eV": {"zero-point": -0.11, "spin–orbit": -0.03}}]}], "notes": ["In ωB97M-V the lowest dissociative ionisation here is e⁻ + W(CO)4(N2) → W(CO)4⁺ + N2 + 2 e⁻, at 8.79 eV. It's the lowest in the other methods too.", "In ωB97M-V the lowest dissociative attachment here is e⁻ + W(CO)4(N2) → W(CO)4⁻ + N2, at -0.90 eV. It's the lowest in the other methods too."]}, "structures": [{"species": "W(CO)4(N2)", "spin": "singlet", "in_ωB97X-D3(BJ)": {"parts": [{"part": "W", "count": 1, "Hirshfeld_charge_e": 0.17}, {"part": "CO", "count": 2, "distances_Å": {"W–C": 2.054}, "Hirshfeld_charge_e": -0.03}, {"part": "CO", "count": 1, "distances_Å": {"W–C": 1.997}, "Hirshfeld_charge_e": -0.07}, {"part": "CO", "count": 1, "distances_Å": {"W–C": 1.936}, "Hirshfeld_charge_e": -0.12}, {"part": "N2", "count": 1, "distances_Å": {"W–N": 2.155}, "Hirshfeld_charge_e": 0.08}], "angles_degrees": {"C–W–C": [88, 89, 174], "C–W–N": [92, 95, 176]}, "zero_point_energy_eV": 1.135, "atoms_Å": "W 0.000 0.000 0.000; C -1.052 -0.834 -1.555; O -1.610 -1.381 -2.385; C -1.108 -1.096 1.248; O -1.729 -1.743 1.961; C 1.073 0.650 1.627; O 1.686 0.920 2.549; C 1.234 -1.485 -0.132; O 1.968 -2.370 -0.209; N 1.096 1.291 -1.332; N 1.654 1.950 -2.010"}}, {"species": "W(CO)4(N2)⁺", "spin": "doublet", "⟨S²⟩_in_ωB97M-V": 0.75, "spins_relaxed": ["doublet", "quartet"], "starts_relaxed": {"by the learned potential": 38, "by DFT": 6}, "in_ωB97X-D3(BJ)": {"parts": [{"part": "W", "count": 1, "Hirshfeld_charge_e": 0.37, "Hirshfeld_spin": 0.68}, {"part": "CO", "count": 2, "distances_Å": {"W–C": 2.098}, "Hirshfeld_charge_e": 0.11, "Hirshfeld_spin": 0.02}, {"part": "CO", "count": 1, "distances_Å": {"W–C": 1.992}, "Hirshfeld_charge_e": 0.09, "Hirshfeld_spin": 0.12}, {"part": "CO", "count": 1, "distances_Å": {"W–C": 2.056}, "Hirshfeld_charge_e": 0.12, "Hirshfeld_spin": 0.1}, {"part": "N2", "count": 1, "distances_Å": {"W–N": 2.201}, "Hirshfeld_charge_e": 0.2, "Hirshfeld_spin": 0.04}], "angles_degrees": {"C–W–C": [85, 86, 94, 96, 179], "C–W–N": [88, 93, 98, 176]}, "zero_point_energy_eV": 1.109, "atoms_Å": "W 0.000 0.000 0.000; C -1.111 1.293 -1.222; O -1.743 1.961 -1.873; C 1.102 -1.258 1.249; O 1.678 -1.975 1.903; C -0.388 -1.647 -1.050; O -0.608 -2.591 -1.637; C -1.783 -0.374 0.953; O -2.773 -0.586 1.452; N 1.900 0.541 -0.971; N 2.837 0.808 -1.466"}}, {"species": "W(CO)4(N2)⁻", "spin": "doublet", "⟨S²⟩_in_ωB97M-V": 0.77, "spins_relaxed": ["doublet", "quartet"], "starts_relaxed": {"by the learned potential": 21, "by DFT": 3}, "in_ωB97X-D3(BJ)": {"parts": [{"part": "W", "count": 1, "Hirshfeld_charge_e": -0.05, "Hirshfeld_spin": 0.39}, {"part": "CO", "count": 1, "distances_Å": {"W–C": 1.94}, "Hirshfeld_charge_e": -0.24, "Hirshfeld_spin": -0.06}, {"part": "CO", "count": 2, "distances_Å": {"W–C": 2.034}, "Hirshfeld_charge_e": -0.2, "Hirshfeld_spin": 0.2}, {"part": "CO", "count": 1, "distances_Å": {"W–C": 1.987}, "Hirshfeld_charge_e": -0.21, "Hirshfeld_spin": 0.09}, {"part": "N2", "count": 1, "distances_Å": {"W–N": 2.109}, "Hirshfeld_charge_e": -0.09, "Hirshfeld_spin": 0.19}], "angles_degrees": {"C–W–C": [88, 90, 95, 169], "C–W–N": [91, 98, 172]}, "zero_point_energy_eV": 1.1, "atoms_Å": "W 0.000 0.000 0.000; C 1.434 0.949 0.898; O 2.294 1.509 1.450; C 1.227 -1.080 -1.211; O 1.928 -1.722 -1.873; C 0.123 -1.468 1.334; O 0.204 -2.321 2.116; C -1.488 0.820 1.120; O -2.327 1.256 1.788; N -0.345 1.396 -1.543; N -0.531 2.125 -2.358"}}], "notes_on_the_results": {"doubts": ["ωB97M-V lies 0.63 eV outside the other functionals' range for e⁻ + W(CO)4(N2) → W(CO)3(N2)⁺ + CO + 2 e⁻ (and over 0.3 eV for the vertical ionisation energy, the adiabatic ionisation energy and 1 more threshold), so the main value is unsure. In smaller compounds of transition metals where it did so, CCSD(T) usually lay towards the others."]}, "run_times": ["ωB97X-D3(BJ) relaxations of a neutral species, with its vibrations, and its single points in four functionals and with spin–orbit coupling, and its ions at that structure, its Hartree–Fock orbitals and its dipole in small fields, in PySCF (11 atoms): 2,556 s on 16 vCPUs (AMD EPYC).", "search over the ions' shapes, conformers and spins, with the learned potential OrbMol-v2, 3 runs (9 to 11 atoms): 42 to 62 s each on 4 vCPUs (AMD EPYC, Intel Xeon).", "ωB97X-D3(BJ) relaxations of a cation, with its vibrations, and its single points in four functionals and with spin–orbit coupling, in PySCF (11 atoms): 2,132 s on 16 vCPUs (AMD EPYC).", "ωB97X-D3(BJ) relaxations of an anion, with its vibrations, and its single points in four functionals and with spin–orbit coupling, in PySCF (11 atoms): 2,608 s on 16 vCPUs (Intel Xeon).", "search over shapes, conformers and spins, with the learned potential OrbMol-v2 (9 atoms): 42 s on 4 vCPUs (AMD EPYC).", "ωB97X-D3(BJ) relaxations of a neutral species, with its vibrations, and its single points in four functionals and with spin–orbit coupling, and its ions at that structure, its Hartree–Fock orbitals and its dipole in small fields, in PySCF, 2 runs (9 atoms): 1,508 to 1,558 s each on 8 vCPUs (AMD EPYC).", "ωB97X-D3(BJ) relaxations of a cation, with its vibrations, and its single points in four functionals and with spin–orbit coupling, in PySCF, 2 runs (9 atoms): 1,843 to 2,378 s each on 8 vCPUs (AMD EPYC).", "ωB97X-D3(BJ) relaxations of an anion, with its vibrations, and its single points in four functionals and with spin–orbit coupling, in PySCF, 2 runs (9 atoms): 1,860 to 2,426 s each on 8 vCPUs (AMD EPYC).", "ωB97X-D3(BJ) relaxations of a neutral species, with its vibrations, and its single points in four functionals and with spin–orbit coupling, and its ions at that structure, its Hartree–Fock orbitals and its dipole in small fields, in PySCF, 2 runs (2 atoms): 21 to 27 s each on 4 vCPUs (AMD EPYC).", "ωB97X-D3(BJ) relaxations of a cation, with its vibrations, and its single points in four functionals and with spin–orbit coupling, in PySCF, 2 runs (2 atoms): 26 to 27 s each on 4 vCPUs (AMD EPYC).", "ωB97X-D3(BJ) relaxations of an anion, in PySCF, 2 runs (2 atoms): 14 s each on 4 vCPUs (AMD EPYC)."]}